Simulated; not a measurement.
{"formula": "SrCuP2O7", "space_group": "P2_1/c", "property": "electronic permittivity and Born charges", "method": {"name": "HSE06 perturbation theory, with the ions held, on the structure from r²SCAN, in its magnetic order", "program": "dft", "known_error": "In our tests of HSE06 on 15 magnetic insulators, beside four in which it gave no value or didn't finish, the electronic permittivity was typically 6% from the measured one, and no crystal's mean error was much over 10%, except in two compounds of Eu, whose values were 20 and 51% too high."}, "notes": ["The indices and the reflectance, at normal incidence, hold well below the gap and above the vibrations, and the polarisability is by Clausius and Mossotti's relation. A single permittivity is a mean over directions, and the single index and the reflectance follow from the mean electronic permittivity. The principal indices are listed lowest first, and the birefringence is their spread.", "Tensors have x along a and y in the plane of a and b, and a Born tensor is that of the atom at its site's listed position, with a row for each direction of the field. An element's sites are numbered in the structure's order.", "The structure's stability wasn't tested in HSE06.", "The remaining notes are on the crystal's structure and ground state.", "r²SCAN can choose the wrong magnetic order, or give one to a crystal that really has none."], "caution": "The crystal's structure or ground state is in some doubt; see the notes after the results.", "values": {"electronic_permittivity": 2.81, "refractive_index": 1.68, "principal_refractive_indices": [1.635, 1.693, 1.696], "birefringence": 0.061, "reflectance_below_the_gap": 0.064, "electronic_polarisability_Å3_per_formula_unit": 12.3, "electronic_permittivity_tensor": [[2.72, 0, -0.08], [0, 2.88, 0], [-0.08, 0, 2.82]], "born_charges_e": [{"site": "Sr", "mean": 2.59, "tensor": [[2.75, 0.06, 0], [-0.04, 2.5, 0.08], [-0.02, 0.2, 2.51]]}, {"site": "Cu", "mean": 2.14, "tensor": [[1.89, 0.09, -0.36], [0.22, 2.34, 0.14], [-0.22, 0.25, 2.17]]}, {"site": "P1", "mean": 3.61, "tensor": [[3.53, -0.15, 0.21], [0.14, 3.71, -0.26], [-0.54, 0.64, 3.57]]}, {"site": "P2", "mean": 3.63, "tensor": [[3.16, -0.09, -0.18], [-0.26, 4.08, -0.64], [0.12, 0.2, 3.64]]}, {"site": "O1", "mean": -1.69, "tensor": [[-1.73, -0.06, -0.43], [-0.12, -1.2, 0.03], [-0.4, -0.04, -2.13]]}, {"site": "O2", "mean": -1.67, "tensor": [[-2.15, 0.08, 0.38], [0.05, -1.58, 0.11], [0.36, -0.03, -1.29]]}, {"site": "O3", "mean": -1.69, "tensor": [[-1.45, -0.17, 0.41], [-0.3, -1.97, 0.58], [0.51, 0.36, -1.64]]}, {"site": "O4", "mean": -1.81, "tensor": [[-0.91, -0.27, 0.2], [-0.19, -2.43, 1.02], [0.2, 1.04, -2.09]]}, {"site": "O5", "mean": -1.73, "tensor": [[-1.61, 0.27, -0.21], [0.27, -1.56, 0.23], [-0.37, 0.34, -2.03]]}, {"site": "O6", "mean": -1.66, "tensor": [[-2.28, -0.24, 0.03], [-0.19, -1.12, -0.03], [0.4, 0.16, -1.59]]}, {"site": "O7", "mean": -1.7, "tensor": [[-1.21, -0.21, -0.04], [-0.33, -2.78, 0.18], [-0.05, 0.38, -1.12]]}]}, "structure": {"cell": {"a": 5.417, "b": 8.116, "c": 13.504, "beta": 112.93}, "sites": [["Sr", "4e", 0.006, 0.1534, 0.218], ["Cu", "4e", 0.3241, 0.6451, 0.6137], ["P", "4e", 0.331, 0.1928, 0.0115], ["P", "4e", 0.404, 0.0377, 0.6597], ["O", "4e", 0.119, 0.1736, 0.9], ["O", "4e", 0.1757, 0.0606, 0.6957], ["O", "4e", 0.2747, 0.0939, 0.0978], ["O", "4e", 0.3165, 0.1166, 0.5424], ["O", "4e", 0.3381, 0.6253, 0.7663], ["O", "4e", 0.3793, 0.6628, 0.4778], ["O", "4e", 0.4784, 0.6401, 0.1504]], "relaxed_in": "r²SCAN", "starting_structure": "a measured one from the Crystallography Open Database"}, "ground_state": {"method": "r²SCAN", "program": "dft", "energy_above_hull_meV_per_atom": 0, "magnetic_order": "antiferromagnetic"}, "notes_on_the_results": {"notes": ["The remaining notes are on the crystal's structure and ground state.", "Without a U, the gap in r²SCAN of a compound with moments on an open d shell can be several times too narrow."]}, "run_times": {"this_property": ["HSE06 single point (44 atoms, 12 k-points, spin-polarised): 1.8 min on 16 vCPUs (AMD EPYC).", "HSE06 DFPT permittivity and Born charges with their ground state (44 atoms, 12 k-points, spin-polarised): 51 min on 32 vCPUs (AMD EPYC).", "Together these used 27 vCPU-hours."]}}